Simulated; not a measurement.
{"formula": "Ca6Zn5Si", "space_group": "Cmmm", "property": "relaxed structure and formation energy", "method": {"name": "r²SCAN", "program": "dft", "known_error": "On alloys and other crystals with few anions or none in our tests, it missed measured formation enthalpies by 0.05 eV per atom and volumes by 1.5% on average. Its competing phases and elements may have used any of our builds. Put on one zero, their energies agreed within 0.13 meV per atom in nine of ten, but about one magnetic run in fifty ended in another state."}, "notes": ["A learned potential took the relaxation's first steps, and DFT finished it. No distortion of lower symmetry was looked for, except any that an order of spins or orbitals brings, so the crystal may be unstable against one.", "The hull is built from a list of measured and predicted phases of these elements, in the same method. Most of those were relaxed by a learned potential and then loosely by DFT, which in a few left the potential's cell as it was.", "The states at the Fermi level are averaged over about 0.1 eV.", "A label such as Ca1 counts that element's sites, in the structure's order.", "The formation energy is relative to fcc Ca, hcp Zn and diamond Si.", "Our list of phases has no other structure of this formula, so none was compared."], "values": {"formation_energy_eV_per_atom": -0.274, "energy_above_hull_meV_per_atom": 67, "cohesive_energy_eV_per_atom": 2.32, "band_gap_eV": 0.0, "states_at_fermi_level_per_eV_per_atom": 0.47, "unenhanced_sommerfeld_coefficient_mJ_per_K2_per_mol_of_atoms": 1.11, "density_g_per_cm3": 3.42, "volume_Å3_per_atom": 24.06, "magnetic_order": "none", "dimensions_of_bonding": 3, "is_polar": false, "nearest_neighbours_Å": {"Ca–Zn": 3.1, "Ca–Si": 3.12}, "neighbours": {"Ca1": "2 Si at 3.13 Å, 6 Zn (2 at 3.17, 2 at 3.19 and 2 at 3.22 Å) and 6 Ca (1 at 3.57, 4 at 3.61 and 1 at 3.71 Å)", "Ca2": "7 Zn at 3.10 to 3.17 Å, 1 Si at 3.12 Å and 6 Ca at 3.61 to 3.70 Å", "Zn1": "8 Ca (4 at 3.12 and 4 at 3.17 Å)", "Zn2": "8 Ca (4 at 3.15, 2 at 3.17 and 2 at 3.19 Å)", "Zn3": "8 Ca (2 at 3.10, 4 at 3.15 and 2 at 3.22 Å)", "Si": "8 Ca (4 at 3.12 and 4 at 3.13 Å) [cube]"}, "shortest_distances_of_other_pairs_Å": {"Zn–Zn": 3.5, "Zn–Si": 3.64}, "lowest_mixture_of_other_formulas": [{"formula": "CaZn", "space_group": "Pnma", "share_of_atoms": 0.5, "formation_energy_eV_per_atom": -0.252, "structure_is_by_analogy": true}, {"formula": "CaZn2", "space_group": "Imma", "share_of_atoms": 0.25, "formation_energy_eV_per_atom": -0.318, "structure_is_from": "the Materials Project"}, {"formula": "Ca2Si", "space_group": "Pnma", "share_of_atoms": 0.25, "formation_energy_eV_per_atom": -0.544, "structure_is_from": "the Materials Project"}], "energy_above_that_mixture_meV_per_atom": 67}, "structure": {"cell": {"a": 5.133, "b": 15.469, "c": 7.273}, "sites": [["Ca", "4k", 0, 0, 0.2548], ["Ca", "8n", 0, 0.3359, 0.2503], ["Zn", "2b", 0.5, 0, 0], ["Zn", "4i", 0, 0.168, 0], ["Zn", "4j", 0, 0.1732, 0.5], ["Si", "2c", 0.5, 0, 0.5]], "relaxed_in": "r²SCAN", "before_relaxation": {"source": "a calculated one from the Alexandria database", "space_group": "Cmmm", "cell": {"a": 5.138, "b": 15.443, "c": 7.398}, "sites": [["Ca", "4k", 0, 0, 0.2546], ["Ca", "8n", 0, 0.3361, 0.2502], ["Zn", "2b", 0.5, 0, 0], ["Zn", "4i", 0, 0.1674, 0], ["Zn", "4j", 0, 0.1707, 0.5], ["Si", "2c", 0.5, 0, 0.5]]}}, "notes_on_the_results": {"notes": ["No lower state came from starting with parallel spins."]}, "run_times": {"relaxation_and_ground_state": ["The learned potential PET-MAD, first guess at the structure, which DFT may not use (12 atoms): 13 s on 4 vCPUs (AMD EPYC).", "r²SCAN single point, 2 runs (12 atoms): 14 s (144 k-points, light settings) and 26 s (48 k-points, spin-polarised) on 4 vCPUs (AMD EPYC).", "r²SCAN single point, 3 runs (12 atoms): from 9 s to 16 s (both of those: 144 k-points, spin-polarised, light settings) on 16 vCPUs (AMD EPYC), summing to 39 s.", "r²SCAN relaxation (12 atoms, 144 k-points, 4 steps): 13 s on 16 vCPUs (AMD EPYC).", "r²SCAN single point with band energies (12 atoms, 160 k-points, bands at 152 k-points): 22 s on 16 vCPUs (AMD EPYC).", "Together these used 23 vCPU-minutes."]}}